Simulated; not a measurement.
{"formula": "Ba2YCoO5", "space_group": "P2_1/c", "property": "band gap and magnetic moments under pressure", "method": {"name": "r²SCAN+U (U = 2.3 eV on Co), from cells of slightly less and more volume with the shape and atoms relaxed, at 0 K", "program": "dft", "known_error": "In our tests of r²SCAN on nine mostly stiff crystals without moments, the gap's dE/d ln V was on average 1.0 eV from the measured one and its dE/dP 7 meV per GPa, though a soft crystal's error per GPa can be many times that, and those tests say nothing of a magnet's slopes."}, "notes": ["The remaining notes are on the crystal's structure and ground state.", "In our tests on oxides, the gap in r²SCAN with a U missed measured ones by 0.5 eV on average, and was about as often too wide as too narrow.", "r²SCAN+U can choose the wrong magnetic order, or give one to a crystal that really has none."], "values": {"gap_slope_with_pressure_meV_per_GPa": -13.1, "gap_slope_with_log_volume_eV": 1.09, "least_direct_gap_slope_with_log_volume_eV": 1.32, "log_moment_slope_with_log_volume": 0.04, "hydrostatic_bulk_modulus_GPa": 83.2}, "structure": {"cell": {"a": 7.913, "b": 6.103, "c": 14.521, "beta": 121.57}, "sites": [["Ba", "4e", 0.1118, 0.2423, 0.1174], ["Ba", "4e", 0.3696, 0.738, 0.3601], ["Y", "4e", 0.1336, 0.2462, 0.3714], ["Co", "4e", 0.3464, 0.7393, 0.0924], ["O", "4e", 0.0276, 0.5507, 0.7744], ["O", "4e", 0.1638, 0.7411, 0.6343], ["O", "4e", 0.2555, 0.5349, 0.4856], ["O", "4e", 0.2866, 0.0368, 0.5225], ["O", "4e", 0.384, 0.2364, 0.8306]], "relaxed_in": "r²SCAN+U (U = 2.3 eV on Co)", "starting_structure": "a calculated one from the Materials Project"}, "ground_state": {"method": "r²SCAN+U", "program": "dft", "energy_above_hull_meV_per_atom": 2, "band_gap_eV": 1.95, "magnetic_order": "antiferromagnetic"}, "notes_on_the_results": {"notes": ["With 2% less and more volume (steps of 0.02 in ln V), and the shape and atoms relaxed, in the same magnetic order, the pressure changes by +1.72 and −1.60 GPa, which is a bulk modulus of 83.2 GPa. Each 1% of volume changes a by 0.45%, b by 0.28% and c by 0.57%, and the angles too.", "The r²SCAN+U gap changes by −23 meV when squeezed and by +21 meV when stretched, so dE/d ln V is 1.09 eV and dE/dP is −13.1 meV per GPa.", "The least direct gap changes by −27 meV when squeezed and by +26 meV when stretched, so its dE/d ln V is 1.32 eV and its dE/dP is −15.9 meV per GPa.", "The integral of the spin density's size, which is 0.45 μB per atom, changes by −0.07% when squeezed and by +0.08% when stretched, so d ln m/d ln V is 0.04."]}, "run_times": {"this_property": ["r²SCAN+U relaxation in a fixed cell, 9 runs (36 atoms, 72 k-points, spin-polarised): from 3.8 min (3 steps) to 6.0 min (5 steps) on 16 vCPUs (AMD EPYC), summing to 44 min.", "r²SCAN+U single point with band energies, 3 runs (36 atoms, 72 k-points, bands at 40 k-points, spin-polarised): 2.1 to 2.6 min each on 16 vCPUs (AMD EPYC), summing to 7.3 min.", "Together these used 14 vCPU-hours."]}}